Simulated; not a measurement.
{"formula": "AgSnF5", "space_group": "C2/c", "property": "effective masses", "method": {"name": "r²SCAN without spin–orbit coupling or phonons, as the bare bands' conductivity masses, averaged over each edge's carriers at 300 K", "program": "The DFT code and BoltzTraP2 26.3.1"}, "notes": ["A carrier's mass is the harmonic mean over directions.", "The distance to the next band is the least at one k-point, among the states within 0.1 eV of the edge.", "Spin–orbit coupling on its heavy atoms can change the masses markedly.", "The remaining notes are on the crystal's structure and ground state.", "r²SCAN puts Cu's and Ag's filled d levels too high, so such a compound's gap is typically 1 to 2 eV too narrow, and can close."], "caution": "Some of these results are doubtful; see the notes after them.", "structure": {"cell": {"a": 9.196, "b": 6.722, "c": 8.168, "beta": 113.82}, "sites": [["Ag", "4e", 0, 0.5148, 0.25], ["Sn", "4a", 0, 0, 0], ["F", "4e", 0, 0.9694, 0.25], ["F", "8f", 0.0455, 0.2842, 0.503], ["F", "8f", 0.2248, 0.0607, 0.1089]], "relaxed_in": "r²SCAN", "starting_structure": "a calculated one from the Open Quantum Materials Database"}, "values": {"electron_mass_mₑ": 0.53, "electron_masses_by_direction_mₑ": {"at 19° from the normal to the ab plane": 0.52, "at 19° from a": 0.53, "along b": 0.55}, "electron_density_of_states_mass_mₑ": 0.53, "effective_density_of_conduction_states_at_300_K_per_cm3": 9.7e+18, "conduction_bottom_at": "Γ", "distance_to_the_next_conduction_band_eV": 2.71, "hole_mass_mₑ": 14, "hole_masses_by_direction_mₑ": {"at 4° from the normal to the bc plane": 8.4, "along b": 18, "at 4° from c": 26}, "hole_density_of_states_mass_mₑ": 16, "effective_density_of_valence_states_at_300_K_per_cm3": 1.5e+21, "valence_top_at": "Γ", "distance_to_the_next_valence_band_eV": 0.0}, "ground_state": {"method": "r²SCAN", "program": "dft", "energy_above_hull_meV_per_atom": 2, "magnetic_order": "none"}, "notes_on_the_results": {"notes": ["The gap of these bands, 1.84 eV, is well under HSE06's with spin–orbit coupling, 3.19, so their edges may be other states than the real ones, or have other shapes.", "The remaining notes are on the crystal's structure and ground state.", "The crystal's relaxation moved far from the starting structure."], "on_the_method": {"known_error": "We have no test on bands as narrow as its holes', whose masses depend strongly on the functional, and whose real carriers often hop as small polarons."}}, "run_times": {"this_property": ["r²SCAN single point with band energies (14 atoms, 48 k-points, bands at 72 k-points): 8 s on 16 vCPUs (AMD EPYC).", "r²SCAN single point with band energies, 4 runs (14 atoms, 48 k-points): from 11 s (bands at 260 k-points) to 14 s (bands at 320 k-points) on 16 vCPUs (AMD EPYC), summing to 52 s.", "BoltzTraP2, band interpolation and Boltzmann transport (14 atoms, 5 bands, 592 irreducible k-points): 10 s on 4 vCPUs (AMD EPYC).", "Together these used 17 vCPU-minutes."]}}